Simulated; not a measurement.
{"formula": "Cu12Sb4S13", "space_group": "I-43m", "property": "the elastic constants, and the bulk, shear and Young's moduli", "method": {"name": "small strains, starting from the crystal as relaxed in revTPSS", "program": "VASP 6.6.1", "run_in": "revTPSS", "as_run": ["VASP strained the relaxed crystal, in revTPSS."], "in_general": "The cell is strained slightly along each independent direction, its atoms are relaxed, and the elastic constants are read from the stresses, in the ground state's own method and magnetic order. The moduli are Hill's means for a dense polycrystal at 0 K. They say how a perfect crystal gives at first, and nothing of when it yields or breaks. Our DFT code, VASP or ABINIT gives the forces and stresses, and our own scripts fit the constants to them. Outside our DFT code they also relax the atoms, and they correct VASP's stress for its cutoff.", "caveats": ["The ground state's runs didn't search the filling of the open d or f shell, so a state of lower energy, perhaps with a gap, may have been missed."]}, "notes": ["VASP strained the relaxed crystal, in revTPSS."], "values": {"bulk_modulus_in_GPa": null, "shear_modulus_in_GPa": null, "Young's_modulus_in_GPa": null}, "structure": {"cell": {"a": 10.257}, "sites": [["Cu", "12d", 0.25, 0.5, 0], ["Cu", "12e", 0.22, 0, 0], ["Sb", "8c", 0.2236, 0.2236, 0.2236], ["S", "2a", 0, 0, 0], ["S", "24g", 0.116, 0.116, 0.6355]], "relaxed_in": "revTPSS", "starting_structure": "a measured one from the Crystallography Open Database"}, "notes_on_the_results": {"notes": ["Stiffness: no result. A strained cell's calculation didn't finish."]}, "run_times": {"this_calculation": ["The learned potential PET-OMat, finite-difference Hessian to precondition DFT's relaxation (29 atoms): 13 s on 4 vCPUs (AMD EPYC).", "VASP, revTPSS relaxation in a fixed cell for the elastic constants, unfinished (29 atoms, 7×7×7 k-mesh, spin-polarised): 10 h on 32 vCPUs (AMD EPYC).", "Together these used 320 vCPU-hours."]}}